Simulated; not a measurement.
{"formula": "Ca4Ga2Sn5", "space_group": "P2/m", "property": "electric field gradients and quadrupole couplings", "method": {"name": "r²SCAN", "program": "dft", "known_error": "In our tests on 74 crystals, 83 quadrupole couplings of various elements lay typically 10% from the measured ones, and within 25% four times in five, though small ones can be far off."}, "notes": ["The gradients are for atoms at rest. Vzz is the tensor's principal value of largest size. A coupling is the size of eQVzz/h, for the isotope's tabulated quadrupole moment Q (Stone, IAEA, INDC(NDS)-0833, 2021). A site's number counts its element's sites in the structure's order.", "Spin–orbit coupling is left out, which can move the gradients at and beside Sn. In our tests it moved some heavy elements' by next to nothing, and Bi's in Bi₂Se₃ by over half."], "caution": "Some of these results are doubtful; see the notes after them.", "values": {"sites": {"Ca1": {"Vzz_1e21_V_per_m2": -0.44, "asymmetry": 0.76, "isotope": "43Ca", "quadrupole_coupling_size_MHz": 0.43, "highest_NQR_line_MHz": 0.086}, "Ca2": {"Vzz_1e21_V_per_m2": 0.26, "asymmetry": 0.55, "isotope": "43Ca", "quadrupole_coupling_size_MHz": 0.26, "highest_NQR_line_MHz": 0.054}, "Ga": {"Vzz_1e21_V_per_m2": -4.59, "asymmetry": 0.35, "Vzz_axis": "towards a neighbouring Ga", "isotope": "69Ga", "quadrupole_coupling_size_MHz": 19.0, "highest_NQR_line_MHz": 9.67}, "Sn1": {"Vzz_1e21_V_per_m2": 21.5, "asymmetry": 0.91}, "Sn2": {"Vzz_1e21_V_per_m2": 13.3, "asymmetry": 0.92}, "Sn3": {"Vzz_1e21_V_per_m2": -11.1, "asymmetry": 0.58}}}, "structure": {"cell": {"a": 7.556, "b": 4.607, "c": 8.732, "beta": 89.96}, "sites": [["Ca", "2m", 0.2458, 0, 0.6159], ["Ca", "2m", 0.2813, 0, 0.134], ["Ga", "2n", 0.4229, 0.5, 0.3804], ["Sn", "1b", 0, 0.5, 0], ["Sn", "2n", 0.0751, 0.5, 0.3452], ["Sn", "2n", 0.3801, 0.5, 0.8719]], "relaxed_in": "r²SCAN", "starting_structure": "a calculated one from the Alexandria database"}, "ground_state": {"method": "r²SCAN", "program": "dft", "energy_above_hull_meV_per_atom": 55, "magnetic_order": "none"}, "notes_on_the_results": {"notes": ["By Löwdin's projections, Ga's p orbital along the axis of Vzz holds 0.82 electrons, and the two across it 0.82 each on average. These counts move charge from anions to cations, so they compare only between sites with like neighbours, and to about 0.03 electron. In our tests an imbalance of under 0.2 electron followed the gradient poorly.", "At Ca1, Ca2, Sn1, Sn2 and Sn3, a coarser mesh of k-points may change the gradient by up to a quarter, or by 0.04 × 10²¹ V/m² where it is small.", "Where the asymmetry is near 1, Vzz's sign and axis say little."]}, "run_times": {"this_property": ["r²SCAN single point with electric field gradients, 2 runs (11 atoms): 12 s (288 k-points) and 20 s (600 k-points) on 16 vCPUs (AMD EPYC).", "r²SCAN single point (11 atoms, 288 k-points): 20 s on 16 vCPUs (AMD EPYC).", "Together these used 14 vCPU-minutes."]}}